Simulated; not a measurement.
{"formula": "BeGaAlSe4", "space_group": "I-4", "property": "lattice thermal conductivity", "of": {"temperature_K": 300}, "method": {"name": "the phonons' Boltzmann equation with three-phonon, four-phonon and isotope scattering, and wave-like tunnelling between branches, on forces from r²SCAN", "program": "The DFT code, phono3py 4.13 and FourPhonon 1.3, with our own scripts for the force constants", "known_error": "In our test of r²SCAN near 300 K on 44 crystals that are bonded in three dimensions, it lay typically 13% above single crystals' measured values and 50% above polycrystals', and one in ten was off by a factor of 2."}, "notes": ["Ga and Al are ordered here on sites with like surroundings, over which a real sample may mix them at random. The conductivity is the ordered model's. Scattering by disorder is left out, so the disordered alloy's may be several times lower, above all where it mixes unlike masses.", "The conductivity is a mean over directions, for the perfect lattice as it is at 0 K, whether or not that survives to this temperature.", "The force constants were fitted to the forces in 206 randomly displaced supercells, with Born charges found by perturbation theory with r²SCAN.", "The strongest bonds set the cubic forces' share, which says little of a loosely held atom.", "The carriers' medians are weighted by the heat that each mode carries, and that of the free path needn't be the product of the other two. These medians follow whichever modes still carry the heat, so more scattering can raise them.", "Branches are counted from the lowest at each wavevector.", "The phonons' mesh has 1,694 wavevectors, and a listed mode's share of the heat is that of all its equivalent wavevectors together. The modes nearest Γ also stand for the longer waves that the mesh misses, so their shares, and those of the lowest frequencies, depend on the mesh.", "The grains' walls are taken to scatter every phonon. The values by axis within one grain include tunnelling.", "Wavevectors q are in the reciprocal axes of the conventional cell.", "The remaining notes are on the crystal's structure and ground state.", "The gap in r²SCAN is typically 20 to 30% too narrow, by our tests."], "values": {"conductivity_W_per_m_K": 13, "conductivity_by_axis_W_per_m_K": {"a": 13, "b": 13, "c": 13}, "isotopically_pure_conductivity_W_per_m_K": 14, "conductivity_in_100_nm_grains_W_per_m_K": 6.0, "conductivity_by_axis_within_one_100_nm_grain_W_per_m_K": {"a": 6.0, "b": 6.0, "c": 5.9}, "frequency_below_which_heat_is_carried_in_100_nm_grains_cm-1": {"50%": 65, "90%": 127}, "percent_of_heat_by_the_lowest_three_branches_in_100_nm_grains": 71, "lattice_thermal_diffusivity_mm2_per_s": 7.9, "isochoric_heat_capacity_MJ_per_m3_K": 1.64, "heat_carriers": {"median_free_path_nm": 130, "median_speed_km_per_s": 2.5, "median_lifetime_ps": 47, "percent_of_heat_capacity_that_carries_half_the_heat": 1.2}, "frequency_below_which_heat_is_carried_cm-1": {"50%": 47, "90%": 105}, "percent_of_heat_by_frequency_cm-1": {"0 to 20": 12, "20 to 40": 29, "40 to 60": 25, "60 to 80": 17, "80 to 100": 6, "100 to 120": 5, "120 to 140": 3, "over 140": 4}, "percent_of_heat_by_branch": {"1": 34, "2": 26, "3": 24, "4": 2, "5": 1, "6": 3, "7 to 21": 9}, "modes_that_carry_the_most_heat": [{"branch": 3, "at": "q = (1/11, 0, 0)", "equivalent_wavevectors": 4, "frequency_cm-1": 23, "speed_km_per_s": 4.1, "lifetime_ps": 210, "percent_of_heat": 3.5}, {"branch": 3, "at": "q = (1/11, 0, 1/7)", "equivalent_wavevectors": 8, "frequency_cm-1": 34, "speed_km_per_s": 4.5, "lifetime_ps": 88, "percent_of_heat": 2.8}, {"branch": 1, "at": "q = (1/11, 0, 1/7)", "equivalent_wavevectors": 8, "frequency_cm-1": 16, "speed_km_per_s": 2.3, "lifetime_ps": 310, "percent_of_heat": 2.5}, {"branch": 3, "at": "q = (0, 0, 1/7)", "equivalent_wavevectors": 2, "frequency_cm-1": 19, "speed_km_per_s": 4.3, "lifetime_ps": 320, "percent_of_heat": 2.1}, {"branch": 2, "at": "q = (1/11, 0, 0)", "equivalent_wavevectors": 4, "frequency_cm-1": 18, "speed_km_per_s": 3.0, "lifetime_ps": 220, "percent_of_heat": 2.0}, {"branch": 1, "at": "q = (1/11, 0, 0)", "equivalent_wavevectors": 4, "frequency_cm-1": 17, "speed_km_per_s": 3.0, "lifetime_ps": 210, "percent_of_heat": 1.9}, {"branch": 2, "at": "q = (1/11, 0, 1/7)", "equivalent_wavevectors": 8, "frequency_cm-1": 23, "speed_km_per_s": 3.2, "lifetime_ps": 110, "percent_of_heat": 1.8}, {"branch": 2, "at": "q = (1/11, 1/11, 1/7)", "equivalent_wavevectors": 8, "frequency_cm-1": 24, "speed_km_per_s": 2.7, "lifetime_ps": 140, "percent_of_heat": 1.4}], "heat_capacity_weighted_anharmonic_linewidth_percent_of_frequency": 0.65, "cubic_forces_at_classical_thermal_displacements_percent_of_harmonic": 16, "four_phonon_percent_of_heat_carrying_phonons_scattering": 5, "tunnelling_percent_of_conductivity": 0}, "structure": {"cell": {"a": 5.426, "c": 10.7}, "sites": [["Be", "2a", 0, 0, 0], ["Ga", "2c", 0, 0.5, 0.25], ["Al", "2d", 0, 0.5, 0.75], ["Se", "8g", 0.2461, 0.2489, 0.8868]], "relaxed_in": "r²SCAN", "starting_structure": "a calculated one from the Alexandria database"}, "ground_state": {"method": "r²SCAN", "program": "dft", "energy_above_hull_meV_per_atom": 0, "magnetic_order": "none"}, "notes_on_the_results": {"notes": ["The conductivity would be 6% higher without four-phonon scattering, and 2% lower in the relaxation-time approximation.", "Our own correction for the longest sound waves, which phono3py's mesh samples poorly, gives 10% of the conductivity.", "By the fitted force constants, the lowest optical mode at Γ is 97 cm⁻¹, moving the atoms mostly perpendicular to c, with 78% of its kinetic energy on Se and 18% on Ga; and the lowest mode of the waves that double the cell, at q = (1/2, 0, 1/2), is 63 cm⁻¹, with 72% of its kinetic energy on Se and 21% on Ga. A mode can be low because its atoms are heavy, so these shares needn't show which atom is held most loosely.", "A separate calculation of its harmonic spectrum, by frozen waves, found no imaginary mode at its own wavevectors."]}, "run_times": {"this_property": ["Drawing of randomly displaced supercells: 1 s on 4 vCPUs (AMD EPYC).", "r²SCAN single point, 54 runs: from 6 s to 24 s (both of those: 35 atoms, 12 k-points) on 16 vCPUs, summing to 8.4 min.", "r²SCAN single point, 156 runs: from 15 s (21 atoms, 12 k-points) to 57 s (35 atoms, 9 k-points) on 4 vCPUs (Intel Xeon), summing to 88 min.", "r²SCAN DFPT permittivity and Born charges with their ground state (7 atoms, 5×5×5 k-mesh, further k-points of its own for the field's response): 26 s on 16 vCPUs (Intel Xeon).", "phono3py and FourPhonon, phonon Boltzmann transport with three-phonon scattering and randomly sampled four-phonon processes, after a fit of force constants to given forces (7 atoms, 1,694 three-phonon q-points): 5.5 min on 16 vCPUs (Intel Xeon).", "Together these used 9.7 vCPU-hours."]}}